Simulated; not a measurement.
{"formula": "CaHfS3", "space_group": "Pnma", "property": "point defect", "of": {"defect": "Cl on S's site", "site": ["S", "4c", 0.4672, 0.25, 0.622]}, "method": {"name": "HSE06 supercell at one k-point, with the atoms held where r²SCAN left them after a search in PBEsol, and corrected for its size", "program": "VASP 6.6.1, with our DFT code for the band gap and the permittivities, and pydefect 0.10.1 for the correction", "known_error": "Twenty donors' levels were 0.13 eV from measured ones on average, but the eight deeper than 0.1 eV were 0.3 off and the worst 1.2."}, "notes": ["Charges from +1 to −1 were calculated, in a supercell of 60 atoms whose images lie 9.6 Å apart. There, at one mean-value k-point, away from Γ, VASP relaxed eleven defect structures with PBEsol, and then, with r²SCAN, the best at each charge that the defect held. A relaxation stops, often at its first step in the second functional, once it is predicted to gain under 4 meV more in the first or 8 meV in the second, and that gain is counted. One that runs out of steps may have up to 50 meV left. The size correction (after Kumagai and Oba) uses a static permittivity of 32 to 34 by axis. Of two sites it is on the one that is lowest at a charge of +1, by 0.12 eV in PBEsol. Its other charges were started only there, and on another site its levels may differ.", "Only the nearest neighbours are listed, so longer bonds may be left out.", "A shallow level's depth isn't the hybrid's own, since the model takes its mass and permittivity from the study in r²SCAN.", "The remaining notes are on the crystal's structure and ground state.", "The gap in r²SCAN is typically 20 to 30% too narrow, by our tests."], "caution": "Some of these results are doubtful; see the notes after them.", "values": {"host_band_gap_eV": 2.34, "stable_charges": [1, 0], "transition_levels": [{"charges": "+1/0", "above_valence_band_eV": 2.34, "below_conduction_band_eV": 0.0, "kind": "shallow donor"}]}, "structure": {"cell": {"a": 6.999, "b": 9.562, "c": 6.533}, "sites": [["Ca", "4c", 0.0908, 0.25, 0.4681], ["Hf", "4a", 0, 0, 0], ["S", "4c", 0.4672, 0.25, 0.622], ["S", "8d", 0.1911, 0.5616, 0.6841]], "relaxed_in": "r²SCAN", "starting_structure": "a calculated one from the Materials Project"}, "ground_state": {"method": "r²SCAN", "program": "our DFT code", "energy_above_hull_meV_per_atom": 30, "magnetic_order": "none"}, "notes_on_the_results": {"notes": ["VASP then ran HSE06 on two of the defect's structures and on the perfect cell, with the atoms held. Those are the states that were stable in r²SCAN or might become so, and the hybrid hasn't tested any other charge. The valence-band top is the perfect cell's highest level, moved by r²SCAN's step from its k-point to the true top, and the gap of 2.3 eV is HSE06's by our DFT code. These values leave out spin–orbit coupling, which narrows the ground state's gap by 0.06 eV.", "As the Fermi level rises through the gap, the defect's charge goes from +1 to 0. (+1/0) is shallow: no deeper state of its electron was found, and a hydrogen-like model with a calculated band mass of 0.49 free-electron masses binds it by under 0.01 eV. No negative state was found to be stable in the gap.", "Counting from the valence-band top, the study from r²SCAN's energies, in the same gap, has (+1/0) shallow, under 0.01 eV from the conduction-band bottom by a hydrogen-like model.", "At a charge of +1, it has 2 Hf at 2.72 Å and 2 Ca at 2.88 Å, where S had 2 Hf at 2.53 Å and 2 Ca at 2.82 Å.", "In HSE06 some of the charge is in a band at a charge of 0, so that state is left out.", "At a charge of −1 the extra electrons spread widely from each of the search's usual starting structures that settled in PBEsol, whose conduction band lies too low. So four distorted starting structures were relaxed again at a k-point where that band lies 0.23 eV higher. None gave a settled structure with those electrons localised in the gap. A DX centre isn't ruled out.", "These further numbers aren't settled. A state at a charge of 0 isn't counted, since some of the charge is in a band. If it is counted, then by HSE06's own states, at +1 and 0, (+1/0) lies 0.22 eV inside the conduction band. The energy of so spread an electron depends on the cell. At its one k-point, the perfect crystal's lowest empty level lies 0.39 eV above the conduction-band bottom, and the electron gains up to 0.10 eV by exchange with itself."]}, "run_times": {"this_property": ["Our DFT code, r²SCAN single point (20 atoms, 24 k-points): 15 s on 4 vCPUs (AMD EPYC).", "Our DFT code, HSE06 single point with band energies (20 atoms, 24 k-points, bands at 4 k-points): 3.3 min on 16 vCPUs (AMD EPYC).", "Our DFT code, r²SCAN single point with band energies (20 atoms, 54 k-points, bands at 4 k-points): 21 s on 4 vCPUs (AMD EPYC).", "Our DFT code, r²SCAN DFPT Γ-point phonons, permittivity and Born charges with their ground state (20 atoms, 36 k-points, further k-points of its own for the field's response): 2.5 min on 16 vCPUs (AMD EPYC).", "pydefect, finite-size charge corrections, 12 runs: 2 to 3 s each on 4 vCPUs (AMD EPYC), summing to 28 s.", "Its runs, timed or not, include those on the perfect crystal, and the semilocal search for the defect's structures."]}}